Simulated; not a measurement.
{"formula": "HfTi2Sn", "space_group": "Cmcm", "property": "plasma frequency and Fermi velocity", "method": {"name": "r²SCAN", "program": "The DFT code and BoltzTraP2 26.3.1", "known_error": "In our tests on 28 metals, its plasma frequencies missed the measured ones by 13% in the median and were mostly too high, most of all in the magnets Fe and FeSn, at 1.7 and 2.6 times the measured."}, "notes": ["BoltzTraP2 interpolated the bands from 132 irreducible k-points. The sums over the Fermi surface are at 300 K, without spin–orbit coupling. The plasma frequency is Drude's, unscreened. All electrons are taken to have one mean free path λ, which isn't calculated. Correlations that make electrons heavier are left out.", "These are the figures of the magnetic order that is given, and can change much with that order."], "caution": "The crystal's structure or ground state is in some doubt; see the notes after the results.", "structure": {"cell": {"a": 6.445, "b": 9.85, "c": 4.841}, "sites": [["Hf", "4c", 0, 0.1257, 0.25], ["Ti", "8g", 0.2215, 0.4059, 0.25], ["Sn", "4c", 0, 0.6715, 0.25]], "relaxed_in": "r²SCAN", "starting_structure": "a calculated one, made by putting other elements into a structure from the Materials Project or the Crystallography Open Database and relaxing it with the learned potential PET-OMat"}, "values": {"plasma_frequency_eV": 1.55, "rms_fermi_velocity_1e5_m_per_s": 2.19, "resistivity_times_mean_free_path_1e-16_ohm_m2": 47.6, "lowest_plasma_frequency_eV": 1.14, "highest_plasma_frequency_eV": 1.81, "resistivity_times_mean_free_path_along_best_axis_1e-16_ohm_m2": 36.5, "resistivity_times_mean_free_path_along_worst_axis_1e-16_ohm_m2": 76.2}, "ground_state": {"method": "r²SCAN", "program": "dft", "energy_above_hull_meV_per_atom": 0, "magnetic_order": "antiferromagnetic"}, "notes_on_the_results": {"notes": ["The plasma frequency is 1.81 eV along a, 1.63 along b and 1.14 along c, with a root mean square of 1.55. On their own k-mesh, these sums have 0.37 states per eV and atom at the Fermi level.", "The resistivity times λ is 36.5 × 10⁻¹⁶ Ω m² along a, 44.4 along b and 76.2 along c, with a harmonic mean of 47.6.", "The remaining notes are on the crystal's structure and ground state.", "Only some starts reach its moments, and DFT often gives such a metal moments that the real one lacks, so this one's may not be real."]}, "run_times": {"this_property": ["r²SCAN single point with band energies, 3 runs (16 atoms, 288 k-points, spin-polarised): from 50 s (bands at 54 k-points) to 2.0 min (bands at 320 k-points) on 16 vCPUs (AMD EPYC), summing to 4.0 min.", "BoltzTraP2, band interpolation and Boltzmann transport, 2 runs (16 atoms, 24 bands): 5 s (54 irreducible k-points) and 5 s (132 irreducible k-points) on 4 vCPUs (AMD EPYC).", "Together these used 65 vCPU-minutes."]}}